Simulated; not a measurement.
{"formula": "VPd14Zn", "space_group": "P4/mmm", "property": "Bader charges", "method": {"name": "r²SCAN, with Bader's analysis of the density", "program": "our DFT code", "known_error": "In our tests on over 100 crystals, our DFT code's and VASP's mean charges of an element differed by 0.01 e in the median, and by about 0.3 e at most, in perchlorates, where our DFT code's match a calculation with all the electrons."}, "notes": ["Sites are numbered by element in the order of the structure's list, and are given only where an element's atoms differ by 0.05 e or more.", "A Bader charge is not an oxidation state: in a salt it's usually smaller, and in an alloy it also counts how the atoms share the space.", "Our own script averages the atoms' charges, and gives any maximum of the density on a bond between two like atoms of a non-metal or metalloid to those atoms.", "Electrons between the atoms, as in an electride, count as an atom's unless the density has a maximum there.", "The remaining notes are on the crystal's structure and ground state.", "r²SCAN can give a metal moments that are too large, or that the real one lacks, and can choose the wrong order."], "structure": {"cell": {"a": 5.511, "c": 7.75}, "sites": [["V", "1a", 0, 0, 0], ["Pd", "1b", 0, 0, 0.5], ["Pd", "1d", 0.5, 0.5, 0.5], ["Pd", "2e", 0, 0.5, 0.5], ["Pd", "2f", 0, 0.5, 0], ["Pd", "8r", 0.2484, 0.2484, 0.2426], ["Zn", "1c", 0.5, 0.5, 0]], "relaxed_in": "r²SCAN", "starting_structure": "a calculated one from the Alexandria database"}, "values": {"mean_charges_e": {"V": 1.31, "Pd": -0.14, "Zn": 0.6}, "charges_of_unlike_sites_e": {"Pd1": 0.0, "Pd2": -0.06, "Pd3": -0.04, "Pd4": -0.24, "Pd5": -0.16}, "mean_basin_volumes_Å3": {"V": 9.9, "Pd": 15.3, "Zn": 10.9}}, "ground_state": {"method": "r²SCAN", "program": "our DFT code", "energy_above_hull_meV_per_atom": 18, "magnetic_order": "ferromagnetic"}, "run_times": {"this_property": ["Our DFT code, r²SCAN single point with Bader charges (16 atoms, 1,152 k-points, spin-polarised): 1.7 min on 16 vCPUs (AMD EPYC)."]}}